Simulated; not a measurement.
{"formula": "La2MgO4", "space_group": "Cmce", "property": "phonon spectrum", "method": {"name": "harmonic phonons by finite displacements in r²SCAN", "program": "Our DFT code for the forces and phonopy 4.13 for the interpolation, with our own scripts for the force constants and sums", "known_error": "In our tests of r²SCAN, 11 of 136 crystals with a measured structure had an imaginary mode, and in 7 crystals whose lowest mode was at 20i to 73i cm⁻¹, VASP's lay within 9 cm⁻¹ of it."}, "notes": ["The force constants are from frozen waves at 6 distinct wavevectors, on a superlattice that is at least 11 Å across.", "The LO–TO splitting is from Born charges and ε∞ found by perturbation theory in our DFT code with r²SCAN.", "The optical frequencies at Γ are without the shift of the longitudinal modes.", "The zone's boundary is listed only where a wave doubles the cell.", "The dispersion's lines are in the reciprocal axes of the conventional cell, and run from Γ up to the wave that doubles the primitive cell. A point with * is interpolated, which is least sure for the lowest branches, and can make a real mode imaginary. At ζ = 0 the longitudinal modes have their shift for that direction.", "A negative frequency is an imaginary one.", "Wavevectors q are in the reciprocal axes of the conventional cell. After ≡ comes the shortest equivalent one.", "The remaining notes are on the crystal's structure and ground state.", "The gap in r²SCAN is typically 20 to 30% too narrow, by our tests."], "caution": "Some of these results are doubtful; see the notes after them.", "structure": {"cell": {"a": 5.51, "b": 12.469, "c": 5.601}, "sites": [["La", "8f", 0, 0.1375, 0.4891], ["Mg", "4a", 0, 0, 0], ["O", "8e", 0.25, 0.4861, 0.25], ["O", "8f", 0, 0.1776, 0.0559]], "relaxed_in": "r²SCAN", "starting_structure": "a calculated one from the Alexandria database"}, "values": {"has_imaginary_modes": true, "most_imaginary_frequency_cm-1": -56, "most_imaginary_at": "q = (1, 0, 0) ≡ (0, 1, 0)", "highest_frequency_cm-1": 703, "optical_frequencies_at_gamma_cm-1": [63, 74, 84, 100, 111, 119, 123, 148, 155, 159, 173, 177, 191, 201, 210, 216, 235, 242, 245, 252, 270, 270, 294, 329, 330, 342, 374, 392, 399, 419, 421, 490, 490, 508, 524, 541, 660, 671, 674], "highest_longitudinal_frequency_at_gamma_cm-1": 703, "frequencies_at_zone_boundary_cm-1": {"q = (1, 0, 0) ≡ (0, 1, 0)": [-56, 59, 66, 80, 84, 96, 120, 134, 136, 141, 143, 147, 153, 156, 162, 166, 194, 213, 237, 242, 246, 247, 247, 264, 302, 317, 334, 359, 363, 392, 401, 406, 429, 485, 492, 508, 517, 536, 585, 660, 671, 674], "q = (1, 0, 1/2) ≡ (0, 1, 1/2)": [19, 19, 59, 59, 82, 82, 110, 110, 113, 113, 141, 141, 161, 161, 201, 201, 209, 209, 235, 235, 268, 268, 284, 284, 298, 298, 349, 349, 411, 411, 418, 418, 421, 421, 468, 468, 538, 538, 605, 605, 693, 693], "q = (1/2, 1/2, 0)": [67, 67, 95, 95, 103, 103, 120, 120, 130, 130, 142, 142, 167, 167, 203, 203, 226, 226, 235, 235, 249, 249, 289, 289, 329, 329, 335, 335, 386, 386, 408, 408, 421, 421, 471, 471, 528, 528, 611, 611, 690, 690], "q = (0, 0, 1/2)": [70, 70, 75, 75, 76, 76, 92, 92, 111, 111, 139, 139, 183, 183, 189, 189, 200, 200, 241, 241, 252, 252, 310, 310, 315, 315, 339, 339, 377, 377, 389, 389, 415, 415, 495, 495, 546, 546, 605, 605, 695, 695], "q = (1/2, 1/2, 1/2)": [75, 75, 77, 77, 91, 91, 94, 94, 131, 131, 149, 149, 182, 182, 194, 194, 219, 219, 252, 252, 264, 264, 318, 318, 339, 339, 348, 348, 363, 363, 392, 392, 444, 444, 464, 464, 560, 560, 625, 625, 661, 661]}, "dispersion_cm-1": {"(ζ, 0, 0)": {"ζ = 0": [0, 0, 0, 63, 74, 84, 111, 119, 123, 148, 155, 159, 173, 177, 191, 201, 203, 210, 216, 235, 245, 252, 269, 270, 294, 304, 329, 330, 342, 374, 399, 419, 421, 490, 490, 503, 508, 524, 541, 671, 674, 692], "ζ = 1/2*": [55, 79, 93, 100, 103, 107, 109, 121, 127, 129, 132, 150, 168, 182, 202, 205, 208, 222, 242, 247, 255, 263, 271, 291, 306, 332, 332, 354, 379, 391, 403, 419, 421, 425, 440, 498, 520, 528, 611, 611, 689, 690], "ζ = 1": [-56, 59, 66, 80, 84, 96, 120, 134, 136, 141, 143, 147, 153, 156, 162, 166, 194, 213, 237, 242, 246, 247, 247, 264, 302, 317, 334, 359, 363, 392, 401, 406, 429, 485, 492, 508, 517, 536, 585, 660, 671, 674]}, "(0, ζ, 0)": {"ζ = 0": [0, 0, 0, 63, 74, 84, 100, 111, 119, 123, 148, 155, 159, 173, 177, 191, 210, 216, 224, 235, 242, 252, 269, 270, 294, 329, 329, 342, 374, 392, 399, 419, 421, 485, 490, 508, 524, 527, 588, 660, 671, 674], "ζ = 1/2*": [30, 42, 46, 65, 85, 92, 102, 111, 124, 129, 146, 147, 155, 159, 189, 189, 192, 215, 225, 236, 247, 250, 257, 279, 293, 314, 334, 351, 389, 392, 398, 408, 414, 485, 491, 508, 523, 532, 587, 660, 671, 674], "ζ = 1": [-56, 59, 66, 80, 84, 96, 120, 134, 136, 141, 143, 147, 153, 156, 162, 166, 194, 213, 237, 242, 246, 247, 247, 264, 302, 317, 334, 359, 363, 392, 401, 406, 429, 485, 492, 508, 517, 536, 585, 660, 671, 674]}, "(0, 0, ζ)": {"ζ = 0": [0, 0, 0, 63, 74, 84, 100, 111, 120, 123, 148, 155, 159, 173, 177, 201, 210, 216, 235, 242, 245, 248, 267, 269, 294, 323, 329, 330, 342, 374, 392, 410, 421, 490, 490, 508, 524, 538, 541, 660, 674, 703], "ζ = 1/4*": [51, 53, 62, 68, 71, 83, 96, 105, 107, 119, 134, 166, 167, 175, 190, 195, 202, 203, 226, 249, 249, 253, 288, 290, 308, 312, 333, 335, 344, 377, 396, 403, 447, 448, 452, 527, 541, 542, 552, 645, 681, 702], "ζ = 1/2": [70, 70, 75, 75, 76, 76, 92, 92, 111, 111, 139, 139, 183, 183, 189, 189, 200, 200, 241, 241, 252, 252, 310, 310, 315, 315, 339, 339, 377, 377, 389, 389, 415, 415, 495, 495, 546, 546, 605, 605, 695, 695]}}, "density_of_states": {"bin_width_cm-1": 40, "percent_of_modes": [0, 8, 12, 9, 7, 9, 9, 6, 6, 6, 7, 4, 2, 5, 1, 2, 4, 2], "percent_imaginary": 0.2}, "mean_frequency_cm-1": null, "zero_point_energy_meV_per_atom": null, "vibrational_entropy_J_per_K_mol_atoms": null, "isochoric_heat_capacity_J_per_K_mol_atoms": null}, "ground_state": {"method": "r²SCAN", "program": "our DFT code", "energy_above_hull_meV_per_atom": 35, "magnetic_order": "none"}, "notes_on_the_results": {"notes": ["There are imaginary modes at 1 of the 6 wavevectors that were calculated. The lowest calculated mode is 56i cm⁻¹ at the zone-boundary point q = (1, 0, 0) ≡ (0, 1, 0). It has 75% of its kinetic energy on O and 25% on La, and moves the atoms mostly along a. O moves furthest. So the crystal would distort at 0 K, unless zero-point motion prevents it. Heat can make such a structure stable, which harmonic phonons can't show.", "The sums over the modes don't count as values, since they need every mode to be real. With every imaginary mode, which is 0.2% of all, taken as a real one of the same size, the sums over the zone give a mean frequency of 293 cm⁻¹, a zero-point energy of 54.5 meV per atom, and at 298 K an entropy of 24.1 and a heat capacity of 20.5 J/(K·mol of atoms)."]}, "run_times": {"this_property": ["Our DFT code, r²SCAN single point, 62 runs: from 11 s (14 atoms, 48 k-points) to 80 s (28 atoms, 24 k-points) on 4 vCPUs (AMD EPYC), summing to 48 min.", "Our DFT code, r²SCAN DFPT permittivity and Born charges with their ground state (14 atoms, 48 k-points, further k-points of its own for the field's response): 30 s on 4 vCPUs (AMD EPYC).", "phonopy, phonon spectrum and thermal properties from given force constants (14 atoms): 5 s on 4 vCPUs (AMD EPYC).", "phonopy, phonon density of states from given force constants (14 atoms): 3 s on 4 vCPUs (AMD EPYC).", "phonopy, phonon dispersion from given force constants (14 atoms): 2 s on 4 vCPUs (AMD EPYC).", "Together these used 3.3 vCPU-hours."]}}